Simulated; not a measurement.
{"formula": "SrMg2Zn2Si2", "space_group": "R-3m", "property": "relaxed structure and formation energy", "method": {"name": "r²SCAN", "program": "dft", "known_error": "On alloys and other crystals with few anions or none in our tests, it missed measured formation enthalpies by 0.05 eV per atom and volumes by 1.5% on average. Its competing phases and elements may have used any of our builds. Put on one zero, their energies agreed within 0.13 meV per atom in nine of ten, but about one magnetic run in fifty ended in another state."}, "notes": ["The hull is built from a list of measured and predicted phases of these elements, in the same method. Most of those were relaxed by a learned potential and then loosely by DFT, which in a few left the potential's cell as it was.", "The states at the Fermi level are averaged over about 0.1 eV.", "Our list of phases has no other structure of this formula, so none was compared."], "structure": {"cell": {"a": 4.363, "c": 25.396}, "sites": [["Sr", "3a", 0, 0, 0], ["Mg", "6c", 0, 0, 0.1381], ["Zn", "6c", 0, 0, 0.4275], ["Si", "6c", 0, 0, 0.2476]], "relaxed_in": "r²SCAN", "before_relaxation": {"source": "a calculated one from the Alexandria database", "space_group": "R-3m", "cell": {"a": 4.398, "c": 25.844}, "sites": [["Sr", "3a", 0, 0, 0], ["Mg", "6c", 0, 0, 0.1372], ["Zn", "6c", 0, 0, 0.4185], ["Si", "6c", 0, 0, 0.2462]]}}, "values": {"formation_energy_eV_per_atom": -0.211, "energy_above_hull_meV_per_atom": 118, "cohesive_energy_eV_per_atom": 2.71, "band_gap_eV": 0.0, "states_at_fermi_level_per_eV_per_atom": 0.24, "unenhanced_sommerfeld_coefficient_mJ_per_K2_per_mol_of_atoms": 0.57, "density_g_per_cm3": 3.84, "volume_Å3_per_atom": 19.94, "magnetic_order": "none", "dimensions_of_bonding": 3, "is_polar": false, "nearest_neighbours_Å": {"Zn–Si": 2.53, "Mg–Zn": 2.76, "Sr–Si": 3.33}, "neighbours": {"Sr": "6 Si at 3.33 Å, 6 Zn at 3.47 Å and 2 Mg at 3.51 Å", "Mg": "3 Zn at 2.76 Å, 4 Si (1 at 2.78 and 3 at 2.85 Å), 3 Mg at 2.91 Å and 1 Sr at 3.51 Å", "Zn": "3 Si at 2.53 Å, 3 Mg at 2.76 Å and 3 Sr at 3.47 Å", "Si": "3 Zn at 2.53 Å, 4 Mg (1 at 2.78 and 3 at 2.85 Å) and 3 Sr at 3.33 Å"}, "shortest_distances_of_other_pairs_Å": {"Zn–Zn": 3.68}, "lowest_mixture_of_other_formulas": [{"formula": "Mg2Si", "space_group": "Fm-3m", "share_of_atoms": 0.429, "formation_energy_eV_per_atom": -0.204, "structure_is_from": "the Materials Project"}, {"formula": "SrZnSi", "space_group": "P6_3/mmc", "share_of_atoms": 0.269, "formation_energy_eV_per_atom": -0.519, "structure_is_from": "the Materials Project"}, {"formula": "Sr4Zn51", "space_group": "R-3", "share_of_atoms": 0.183, "formation_energy_eV_per_atom": -0.219, "structure_is_from": "the Materials Project"}, {"formula": "Sr3Zn2Si4", "space_group": "C2/m", "share_of_atoms": 0.12, "formation_energy_eV_per_atom": -0.518, "structure_is_from": "Alexandria"}], "energy_above_that_mixture_meV_per_atom": 118}, "notes_on_the_results": {"notes": ["DFT reaches this structure both by itself and after a learned potential has taken the relaxation's first steps. No distortion of lower symmetry was looked for, except any that an order of spins or orbitals brings, so the crystal may be unstable against one.", "The formation energy is relative to fcc Sr (ferromagnetic in r²SCAN, unlike the real metal; the moments lower that metal by about 8 meV per Sr atom), hcp Mg, hcp Zn and diamond Si.", "No moments survive from a start with parallel spins. The first, coarse run had moments, which died in the relaxation.", "Its electrons could fill whole bands, but these overlap the next by at least 1.67 eV."]}, "run_times": {"relaxation_and_ground_state": ["The learned potential PET-MAD, first guess at the structure, which DFT may not use (7 atoms): 15 s on 4 vCPUs (AMD EPYC).", "r²SCAN single point, 5 runs (7 atoms): from 5 s (256 k-points, light settings) to 12 s (722 k-points) on 4 vCPUs, summing to 40 s.", "r²SCAN relaxation, 2 runs (7 atoms, 338 k-points, spin-polarised, 10 steps): 15 s each on 16 vCPUs (AMD EPYC).", "r²SCAN relaxation, 2 runs (7 atoms): 8 s (108 k-points, 4 steps) and 13 s (338 k-points, 6 steps) on 4 vCPUs.", "r²SCAN single point with band energies (7 atoms, 392 k-points, bands at 180 k-points): 14 s on 4 vCPUs (AMD EPYC).", "Together these used 14 vCPU-minutes."]}}